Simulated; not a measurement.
{"formula": "AgZn", "space_group": "Pm-3m", "property": "shifts of the vibrations at Γ with pressure", "method": {"name": "harmonic modes at Γ, from force constants by perturbation theory in r²SCAN, in cells with 2% less and more volume, with the shape and atoms relaxed", "program": "The DFT code, with our own scripts for the modes and their slopes", "known_error": "In our only test on a metal, Sb, the slope was nearly twice the measured one, while in 14 insulators without moments, half of 62 measured slopes, all under 10 cm⁻¹ per GPa, were met within 0.4."}, "notes": ["A Grüneisen parameter is −d ln ν/d ln V, and a slope is that times the frequency over the bulk modulus, both at zero pressure and 0 K.", "In our tests, two codes' Grüneisen parameters differed by up to 0.15 for lines above 170 cm⁻¹, and mostly by up to 0.4 for those from 90 to 150, and none under 90 was compared. For a line near 90 cm⁻¹ that pressure softens fast, they were −5.9 and −4.4.", "In our tests on 20 non-magnetic metals in r²SCAN, 1.5 times the k-points along each axis changed the highest line's Grüneisen parameter by 3% or less in 18, and by 10 and 14% in the other two.", "The k-points can move a metal's low modes far: in our tests a denser mesh raised one by half in one metal, and made a large imaginary one real in another.", "The remaining notes are on the crystal's structure and ground state.", "A real form can lie above another if it is made at high pressure or temperature. DFT can also misrank two forms, as r²SCAN puts rutile above anatase, and hcp Co above bcc."], "caution": "Some of these results are doubtful; see the notes after them.", "values": {"highest_mode_slope_cm-1_per_GPa": 3.8, "highest_mode_gruneisen_parameter": 2.6, "least_gruneisen_parameter_of_modes_from_50_cm-1": 2.6, "modes": [{"frequency_cm-1": 155, "symmetry": "T1u", "allowed_in": "infrared", "gruneisen_parameter": 2.6, "slope_cm-1_per_GPa": 3.8, "kinetic_energy_and_motion": "Zn 62%, Ag 38%"}], "bulk_modulus_GPa": 108}, "structure": {"cell": {"a": 3.141}, "sites": [["Ag", "1a", 0, 0, 0], ["Zn", "1b", 0.5, 0.5, 0.5]], "relaxed_in": "r²SCAN", "starting_structure": "a measured one from the Crystallography Open Database"}, "ground_state": {"method": "r²SCAN", "program": "dft", "energy_above_hull_meV_per_atom": 17, "magnetic_order": "none"}, "notes_on_the_results": {"notes": ["If it's really a metal, free electrons largely hide the infrared lines.", "A separate calculation of its harmonic spectrum, by frozen waves, found no imaginary mode at its own wavevectors.", "The remaining notes are on the crystal's structure and ground state.", "Another structure of this formula, one from the Materials Project in space group Pm, lies 8 meV per atom below the crystal."]}, "run_times": {"this_property": ["r²SCAN relaxation in a fixed cell, 3 runs (2 atoms, 6,912 k-points, 1 step): 6 to 8 s each on 4 vCPUs (AMD EPYC), summing to 21 s.", "r²SCAN DFPT Γ-point phonons with their ground state, 3 runs (2 atoms, 6,912 k-points): 32 to 35 s each on 16 vCPUs (AMD EPYC), summing to 1.7 min.", "Together these used 28 vCPU-minutes."]}}